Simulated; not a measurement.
{"formula": "CoGeON", "space_group": "P4/mmm", "property": "magnetic ground state among collinear orders", "method": {"name": "r²SCAN", "program": "dft", "known_error": "On metals of V to Ni other than oxides and halides in our tests, it told rightly whether a magnet has a net moment or is an antiferromagnet in 82 of 96, made strong magnets' net moments 14% too large on average, and gave moments to 13 of 22 that have no magnetic order. Its competing phases and elements may have used one too. Put on one zero, their energies agreed within 0.13 meV per atom in nine of ten, but about one magnetic run in fifty ended in another state."}, "notes": ["The moments are spins alone, and a site's is that within a sphere whose radius is about 0.4 of its atom's shortest bond.", "r²SCAN can give a metal moments that are too large, or that the real one lacks, and can choose the wrong order."], "caution": "Some of these results are doubtful; see the notes after them.", "values": {"magnetic_order": "antiferromagnetic", "kind_of_order_is_decided_in_this_method": true, "net_moment_μB_per_formula_unit": 0.0, "site_moments_μB": {"Co": [2.29, -2.29], "O": [0.1, -0.1]}, "list_of_orders": [{"order": "spins opposed in half of the Co–Co pairs at 3.00 Å, all at 4.24 Å and all at 4.39 Å", "energy_meV_per_magnetic_atom": -62}, {"order": "spins opposed in half of the Co–Co pairs at 3.00 Å, all at 4.24 Å and half at 4.39 Å", "energy_meV_per_magnetic_atom": -55}, {"order": "spins opposed in 1/4 of the Co–Co pairs at 3.00 Å, half at 4.24 Å and all at 4.39 Å", "energy_meV_per_magnetic_atom": -51}, {"order": "spins opposed in half of the Co–Co pairs at 3.00 Å, all at 4.24 Å and none at 4.39 Å", "energy_meV_per_magnetic_atom": -43}, {"order": "the ground state's order (spins opposed in half of the Co–Co pairs at 3.00 Å, half at 4.24 Å and all at 4.39 Å)", "energy_meV_per_magnetic_atom": -42}, {"order": "parallel spins", "energy_meV_per_magnetic_atom": 0}]}, "structure": {"cell": {"a": 2.995, "c": 4.375}, "sites": [["Co", "1a", 0, 0, 0], ["Ge", "1d", 0.5, 0.5, 0.5], ["O", "1c", 0.5, 0.5, 0], ["N", "1b", 0, 0, 0.5]], "relaxed_in": "r²SCAN", "starting_structure": "a calculated one from the Open Quantum Materials Database"}, "ground_state": {"method": "r²SCAN", "program": "dft", "energy_above_hull_meV_per_atom": 530}, "notes_on_the_results": {"notes": ["By their coarse meshes of k-points, the list's energies can be several meV off.", "Spins are opposed in half of the Co–Co pairs at 3.00 Å and in half at 4.24 Å. The spins form (112) layers 1.5 Å apart, two up and two down. The pairs that O or N bridges at over 140° are Co–O–Co at 4.24 Å (180°), half opposed; and Co–N–Co at 4.38 Å (180°), all opposed.", "This is the lowest state found from 12 collinear starts. The list's distances and energies, per Co, are from rougher runs with fewer k-points, on the structure relaxed from parallel spins. With the two compared states relaxed and with the full k-points, this state lies 69 meV per Co below parallel spins. The order that is lowest in the list ends 0.2 meV per Co above this one. The list leaves out further states, from −41 up.", "In its magnetic order, a distortion strains the crystal by up to 0.3% and shifts atoms by up to 0.09 Å, which is averaged out in the structure that is given. Before that averaging, Co has 4 O (1 at 2.11, 2 at 2.12 and 1 at 2.15 Å)."]}}